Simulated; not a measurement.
{"formula": "MgSbF6", "space_group": "R-3", "property": "magnetic ordering temperature, exchange couplings and magnons", "method": {"name": "r²SCAN linear response, with a classical Monte Carlo", "program": "The DFT code and UppASD 6.0.2", "known_error": "Our tests had too few crystals with such spins to give its error."}, "notes": ["The spins are turned slightly, with all the electrons free to relax, and the energy is mapped on E = −Σ J e·e over pairs of unit vectors, so a positive J favours parallel spins.", "The response is on a k-mesh of 140 points, with 172 empty bands and a smearing of 0.05 eV.", "The Curie–Weiss temperature is much rougher than an ordering temperature, and can have the wrong sign where couplings compete.", "The values leave out spin–orbit coupling.", "The remaining notes are on the crystal's structure and ground state.", "r²SCAN can choose the wrong magnetic order, or give one to a crystal that really has none."], "caution": "Some of these results are doubtful; see the notes after them.", "structure": {"cell": {"a": 5.231, "c": 14.037}, "sites": [["Mg", "3a", 0, 0, 0], ["Sb", "3b", 0, 0, 0.5], ["F", "18f", 0.0051, 0.3812, 0.749]], "relaxed_in": "r²SCAN", "starting_structure": "a calculated one from the Materials Project"}, "values": {"neel_temperature_K": null}, "ground_state": {"method": "r²SCAN", "program": "dft", "energy_above_hull_meV_per_atom": 132, "magnetic_order": "antiferromagnetic"}, "notes_on_the_results": {"notes": ["None of the figures below is given as a value, since its spins lie on molecules or small clusters, whose atoms turn together, and the model takes each atom for a spin of its own.", "In this calculation it is an insulator, with a gap of 0.37 eV. That is judged on a k-mesh, between whose points so narrow a gap may close. Its spins are Sb 0.65 and F 0.07 μB, with what they induce around them.", "The chief couplings in meV, each with the first atom's number of such neighbours and how their spins lie: Sb–F +39.9 (4 at 2.04 Å, parallel); F–F −0.21 (1 at 2.80 Å, parallel), −0.13 (1 at 2.82 Å, parallel), +3.4 (1 at 2.87 Å, parallel), +3.5 (1 at 2.89 Å, parallel), −0.12 to −0.06 (2 at 3.09 Å, half opposed), +4.8 (1 at 4.08 Å, parallel); Sb–Sb −2.2 (2 at 5.23 Å, parallel), −1.3 (4 at 5.23 Å, opposed), −2.8 (2 at 5.57 Å, parallel), −1.8 (4 at 5.57 Å, opposed).", "All of one atom's couplings add up to: Sb +165, F +52.2 meV. In such a sum each counts as positive where it favours this order. The model fades them out between 7 and 14 Å, and each sum is of the faded ones, though the chief couplings are given whole. Pairs that the crystal's symmetry relates have different couplings in this order, which no Heisenberg model on a rigid lattice would give. The couplings are therefore averaged, and then add up to: Sb +170, F +52.1 meV. In the model, parallel spins lie 3.8 meV per spin above this order, with the structure held.", "In the model this order is stable against every small turn, so no spiral, canting or other order lies lower. That is for the averaged couplings. With those that were calculated, a small turn lowers this order's energy.", "In a classical Monte Carlo (UppASD) it orders at 21 K, against 351 K in mean field. The Curie–Weiss temperature is +39 K for these classical spins.", "Magnons, by UppASD's linear spin-wave theory without anisotropy: their band is 1770 meV wide, and long waves travel at 26 km/s in the fastest direction and 7.1 in the slowest. The highest magnons lie above this calculation's gap of about 0.37 eV, though the theory assumes that they lie far below the electrons' own excitations. So their bandwidth may be far too high.", "With the same couplings, quantum spins that all had one S would have mean-field and Curie–Weiss temperatures (S + 1)/S times as large as these classical ones. But the model's moments differ in size, and if the real spins do too, no such factor holds.", "The remaining notes are on the crystal's structure and ground state.", "In r²SCAN, a gap as narrow as this crystal's is often half the real one, or less.", "By the formula's charges, its Sb has a partly filled s shell, so in the real crystal those ions may split into two valences, and have no moments. In our tests the lowest forms of BaBiO₃, SrBiO₃ and BiO₂ had two Bi sites and no moments."]}, "run_times": {"this_property": ["r²SCAN single point (16 atoms, 72 k-points, spin-polarised, light settings): 8 s on 16 vCPUs (AMD EPYC).", "r²SCAN single point with exchange couplings (16 atoms, 140 k-points, spin-polarised): 17 min on 16 vCPUs (AMD EPYC).", "UppASD, classical Heisenberg Monte Carlo temperature scan with the model's ground state and spin waves (10 spins and 2,576 couplings per cell, supercells of some thousands of spins): 60 s on 16 vCPUs (AMD EPYC).", "Together these used 4.7 vCPU-hours."]}}